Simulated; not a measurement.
{"material": "amorphous Ga₂Si₂O₇ on Ge", "family": "amorphous insulators on silicon, germanium and other cubic channels", "design": {"channel": "Ge", "host": "Ga", "guest": "Si", "share": 0.5, "nitrogen": 0}, "what": "one periodic stack of amorphous Ga₂Si₂O₇ and Ge(001), with two interfaces", "formula": "Ga26Ge88O107Si26", "method": "A stack is periodic, with two abrupt interfaces on Ge(001), and has no native oxide, interlayer, hydrogen or fixed charge. The insulator has just enough extra anions to take the electrons of the faces' cut bonds. The insulator was melted and quenched between the faces by the learned potential PET-MAD, with every mass set to 25 u, under restraints that keep the channel whole, its back bonds free of anions, the anions apart and the film unpolarised. Then r²SCAN relaxed it for up to about eight steps at one k-point, with the channel's inner planes held, and lined up the two sides by the potentials at their atoms. The insulator's edges are medians over 6 cells of the glass alone, which PET-MAD quenched and r²SCAN relaxed. They are from PBE0 with 1/ε∞ of exact exchange, in one snapshot of PET-MAD's zero-point and 300 K vibrations. The channel's edges are HSE06's at r²SCAN's lattice, with the valence edge raised as spin–orbit coupling raises r²SCAN's. The code is our DFT code, but for the channel's lattice and spin–orbit shift and the glass's ε∞, which are VASP's.", "check_against_measurements": {"summary": "This method failed its check, against internal photoemission from one group on 12 channels and photoemission from seven groups on silicon. Between channels, a change in the insulator's conduction edge over the channel's valence edge was 0.68 eV off (root mean square), where 0.5 was allowed and predicting no change gives 0.70. A change of insulator was 0.69 eV off for electrons, against 0.64, and 0.87 for holes, against 0.92. Without silica, both were about twice as far off as predicting no change. Against internal photoemission, the conduction edges of insulators other than silica lay 0.5 eV too low on silicon, on average, and 0.5 eV too high on germanium. Barriers for holes were 0.7 eV too high on average, and Al₂O₃'s and HfO₂'s on silicon 0.9 to 2.3 eV too high. Nine of the alloy channels weren't compared, SiGe among them. The channel's gap, which the barrier for electrons subtracts, is unchecked, as are the density, the permittivity and the bonds.", "properties": {}}, "caveats": ["The potential feels no long-range field, and it sets where the ions near the interface end up, and so the interface's dipole. Melting eight pairs again in r²SCAN moved their mean barriers by up to 0.7 eV, and the standard errors leave that out.", "A stack has a gap if r²SCAN gives it over 0.3 eV at its one k-point. The others are averaged in, and the mean is unsound if they are the majority.", "By our own rule, a cell is partly crystallised if its cations' strongest Bragg peak is over half a perfect crystal's. Glassy ones have 0.15 to 0.4 of it, and some lie between.", "The hybrid's gaps of these glasses can miss those of real films by about 2 eV either way. Silica's is 9.9 eV against a measured 8.9 (Afanas'ev and Stesmans, 2000)."], "this_stack": {"electron_barrier_ev": 1.632, "hole_barrier_ev": 4.587, "r2scan_gap_at_one_k_point_ev": 0.712}, "mean_of_all_stacks": {"electron_barrier_ev": 2.037, "hole_barrier_ev": 4.182, "percent_with_a_gap": 100.0}, "partly_crystallised": false, "strongest_bragg_peak_of_the_cations": 0.16, "mean_atom_of_the_channel_faces": {"bonds_to_insulator_anions": 2.0, "bonds_to_insulator_cations": 0.0, "bonds_along_the_face": 0.0, "share_with_under_four_bonds": 0.062}, "largest_force_left_ev_angstrom": 0.132, "quench_ps": 13.8, "structure_from_learned_potential": {"lattice_angstrom": [[11.361, 0.0, 0.0], [0.0, 11.361, 0.0], [0.0, 0.0, 33.72]], "sites_fractional": [["Ge", 0.979, 0.9669, 0.4388], ["Ge", 0.2681, 0.2613, 0.4215], ["Ge", 0.9609, 0.4664, 0.4249], ["Ge", 0.288, 0.7533, 0.4203], ["Ge", 0.4774, 0.9753, 0.4254], ["Ge", 0.7732, 0.2454, 0.4112], ["Ge", 0.4906, 0.4098, 0.4363], ["Ge", 0.7696, 0.7494, 0.4203], ["Ge", 0.1188, 0.3696, 0.3825], ["Ge", 0.3765, 0.12, 0.3797], ["Ge", 0.1254, 0.871, 0.3854], ["Ge", 0.4004, 0.603, 0.383], ["Ge", 0.6237, 0.3721, 0.3782], ["Ge", 0.8945, 0.1001, 0.3784], ["Ge", 0.6237, 0.8692, 0.3819], ["Ge", 0.8804, 0.6183, 0.3775], ["Ge", 0.9992, 0.2455, 0.3376], ["Ge", 0.2453, 0.9961, 0.3392], ["Ge", 0.0069, 0.7502, 0.3384], ["Ge", 0.2498, 0.5017, 0.3405], ["Ge", 0.4989, 0.247, 0.3371], ["Ge", 0.7472, 0.9965, 0.3384], ["Ge", 0.4985, 0.7454, 0.3383], ["Ge", 0.7473, 0.5001, 0.3369], ["Ge", 0.125, 0.125, 0.2948], ["Ge", 0.375, 0.375, 0.2948], ["Ge", 0.125, 0.625, 0.2948], ["Ge", 0.375, 0.875, 0.2948], ["Ge", 0.625, 0.125, 0.2948], ["Ge", 0.875, 0.375, 0.2948], ["Ge", 0.625, 0.625, 0.2948], ["Ge", 0.875, 0.875, 0.2948], ["Ge", 0.0, 0.0, 0.2527], ["Ge", 0.25, 0.25, 0.2527], ["Ge", 0.0, 0.5, 0.2527], ["Ge", 0.25, 0.75, 0.2527], ["Ge", 0.5, 0.0, 0.2527], ["Ge", 0.75, 0.25, 0.2527], ["Ge", 0.5, 0.5, 0.2527], ["Ge", 0.75, 0.75, 0.2527], ["Ge", 0.125, 0.375, 0.2106], ["Ge", 0.375, 0.125, 0.2106], ["Ge", 0.125, 0.875, 0.2106], ["Ge", 0.375, 0.625, 0.2106], ["Ge", 0.625, 0.375, 0.2106], ["Ge", 0.875, 0.125, 0.2106], ["Ge", 0.625, 0.875, 0.2106], ["Ge", 0.875, 0.625, 0.2106], ["Ge", 0.0, 0.25, 0.1685], ["Ge", 0.25, 0.0, 0.1685], ["Ge", 0.0, 0.75, 0.1685], ["Ge", 0.25, 0.5, 0.1685], ["Ge", 0.5, 0.25, 0.1685], ["Ge", 0.75, 0.0, 0.1685], ["Ge", 0.5, 0.75, 0.1685], ["Ge", 0.75, 0.5, 0.1685], ["Ge", 0.125, 0.125, 0.1263], ["Ge", 0.375, 0.375, 0.1263], ["Ge", 0.125, 0.625, 0.1263], ["Ge", 0.375, 0.875, 0.1263], ["Ge", 0.625, 0.125, 0.1263], ["Ge", 0.875, 0.375, 0.1263], ["Ge", 0.625, 0.625, 0.1263], ["Ge", 0.875, 0.875, 0.1263], ["Ge", 0.9992, 0.0, 0.0835], ["Ge", 0.2584, 0.2472, 0.0863], ["Ge", 0.0029, 0.4994, 0.0835], ["Ge", 0.2515, 0.7489, 0.0859], ["Ge", 0.5068, 0.9965, 0.0858], ["Ge", 0.7554, 0.2509, 0.0845], ["Ge", 0.4972, 0.5056, 0.0836], ["Ge", 0.7563, 0.7458, 0.0806], ["Ge", 0.1368, 0.3718, 0.0461], ["Ge", 0.3925, 0.1305, 0.0462], ["Ge", 0.1349, 0.8776, 0.0447], ["Ge", 0.3742, 0.6361, 0.0409], ["Ge", 0.6303, 0.3825, 0.0458], ["Ge", 0.8882, 0.1348, 0.041], ["Ge", 0.6357, 0.8871, 0.0408], ["Ge", 0.8972, 0.6319, 0.0368], ["Ge", 0.0598, 0.2179, 0.0027], ["Ge", 0.2639, 0.0085, 0.0081], ["Ge", 0.0481, 0.752, 0.9936], ["Ge", 0.2294, 0.5179, 0.0037], ["Ge", 0.5282, 0.2407, 0.004], ["Ge", 0.7413, 0.0387, 0.9998], ["Ge", 0.4673, 0.8051, 0.0035], ["Ge", 0.7607, 0.4961, 0.0038], ["Si", 0.7323, 0.2579, 0.7103], ["O", 0.9008, 0.801, 0.8013], ["O", 0.0739, 0.4329, 0.7519], ["O", 0.097, 0.8707, 0.7658], ["Ga", 0.5831, 0.3886, 0.5223], ["O", 0.6038, 0.2311, 0.5147], ["O", 0.9122, 0.1716, 0.5513], ["O", 0.0671, 0.7678, 0.4995], ["Ga", 0.4457, 0.6305, 0.6474], ["O", 0.2836, 0.7707, 0.5334], ["O", 0.6277, 0.1361, 0.9839], ["O", 0.6412, 0.3168, 0.9108], ["O", 0.3798, 0.8644, 0.4426], ["O", 0.4495, 0.8612, 0.5821], ["O", 0.4977, 0.5237, 0.9654], ["Si", 0.9581, 0.793, 0.5304], ["Ga", 0.6669, 0.1521, 0.7934], ["Ga", 0.0177, 0.2822, 0.9103], ["Ga", 0.6693, 0.4339, 0.7965], ["Ga", 0.5515, 0.7659, 0.7175], ["O", 0.1427, 0.5994, 0.7058], ["Si", 0.2169, 0.6036, 0.6657], ["Si", 0.4321, 0.5201, 0.7477], ["O", 0.1625, 0.5777, 0.532], ["O", 0.2781, 0.4543, 0.9598], ["O", 0.0648, 0.8303, 0.949], ["Ga", 0.0511, 0.4533, 0.5194], ["O", 0.5659, 0.065, 0.8217], ["Si", 0.5886, 0.1709, 0.4721], ["O", 0.1642, 0.0054, 0.823], ["O", 0.759, 0.1272, 0.6903], ["Ga", 0.0406, 0.1141, 0.6393], ["O", 0.7166, 0.1596, 0.4505], ["O", 0.4436, 0.8751, 0.7285], ["O", 0.9486, 0.4587, 0.56], ["Si", 0.3307, 0.7873, 0.5782], ["Si", 0.2077, 0.2074, 0.5102], ["O", 0.3339, 0.4014, 0.4328], ["Si", 0.1071, 0.308, 0.8408], ["Si", 0.41, 0.4239, 0.9452], ["O", 0.9241, 0.7369, 0.7298], ["O", 0.4796, 0.3004, 0.833], ["O", 0.1825, 0.9158, 0.6934], ["Ga", 0.8855, 0.09, 0.7372], ["O", 0.8307, 0.6689, 0.8651], ["Ga", 0.4051, 0.8495, 0.9177], ["O", 0.9755, 0.0619, 0.7802], ["O", 0.2459, 0.4012, 0.5805], ["O", 0.271, 0.7696, 0.9163], ["O", 0.1034, 0.1792, 0.8708], ["O", 0.0186, 0.8024, 0.6503], ["O", 0.7975, 0.9082, 0.6721], ["O", 0.2381, 0.3115, 0.8224], ["O", 0.4404, 0.2173, 0.6842], ["O", 0.733, 0.4725, 0.5312], ["Ga", 0.4306, 0.3766, 0.6627], ["Si", 0.1901, 0.7002, 0.5058], ["Si", 0.5974, 0.9717, 0.8569], ["O", 0.123, 0.3208, 0.5068], ["O", 0.961, 0.5198, 0.4768], ["O", 0.5298, 0.499, 0.7816], ["Si", 0.586, 0.6262, 0.9509], ["O", 0.5284, 0.0393, 0.4704], ["Ga", 0.8824, 0.7711, 0.6742], ["O", 0.051, 0.9925, 0.603], ["Ga", 0.9344, 0.375, 0.7701], ["O", 0.1247, 0.6189, 0.9859], ["O", 0.1894, 0.9743, 0.8998], ["O", 0.7224, 0.6448, 0.4555], ["Si", 0.104, 0.0068, 0.7806], ["O", 0.6596, 0.4945, 0.8483], ["O", 0.078, 0.3931, 0.8778], ["O", 0.7182, 0.3711, 0.684], ["O", 0.1381, 0.6008, 0.6265], ["O", 0.6186, 0.0168, 0.6364], ["Ga", 0.9173, 0.8044, 0.8601], ["O", 0.5424, 0.4958, 0.6477], ["O", 0.6633, 0.0406, 0.8924], ["Si", 0.0068, 0.7636, 0.7695], ["O", 0.0181, 0.7771, 0.5741], ["Ga", 0.5163, 0.9002, 0.6287], ["O", 0.9096, 0.955, 0.8773], ["O", 0.8062, 0.497, 0.7683], ["O", 0.1495, 0.0897, 0.5281], ["O", 0.8604, 0.2279, 0.9122], ["O", 0.7289, 0.2906, 0.8096], ["O", 0.6435, 0.6171, 0.9084], ["O", 0.386, 0.2619, 0.6163], ["Si", 0.7481, 0.5663, 0.8792], ["O", 0.0032, 0.0684, 0.6945], ["O", 0.8576, 0.3551, 0.437], ["O", 0.4211, 0.4344, 0.8987], ["O", 0.8262, 0.0916, 0.6184], ["O", 0.5359, 0.4759, 0.4798], ["O", 0.8233, 0.9936, 0.9596], ["O", 0.4818, 0.6198, 0.7178], ["Si", 0.0782, 0.8474, 0.6097], ["Si", 0.7737, 0.3429, 0.9227], ["Si", 0.749, 0.0288, 0.6527], ["O", 0.622, 0.2318, 0.7418], ["Si", 0.1981, 0.0684, 0.8639], ["O", 0.1622, 0.1067, 0.9851], ["O", 0.996, 0.2992, 0.8121], ["O", 0.6795, 0.8699, 0.8358], ["Ga", 0.3554, 0.1314, 0.648], ["O", 0.2475, 0.1771, 0.4647], ["O", 0.5121, 0.7542, 0.9532], ["Si", 0.145, 0.8338, 0.9075], ["O", 0.6865, 0.6269, 0.9849], ["O", 0.3259, 0.2306, 0.5375], ["Si", 0.3616, 0.3247, 0.5714], ["O", 0.8558, 0.259, 0.7375], ["O", 0.478, 0.4004, 0.5628], ["O", 0.8233, 0.4624, 0.9013], ["O", 0.2209, 0.8375, 0.605], ["O", 0.3106, 0.7156, 0.6697], ["Ga", 0.0074, 0.048, 0.5447], ["O", 0.7866, 0.3771, 0.9703], ["O", 0.3625, 0.6512, 0.5945], ["O", 0.1936, 0.1338, 0.666], ["O", 0.2425, 0.671, 0.463], ["O", 0.4441, 0.2972, 0.965], ["O", 0.7525, 0.0265, 0.766], ["Si", 0.1468, 0.0467, 0.7028], ["O", 0.1807, 0.0807, 0.7475], ["Ga", 0.8131, 0.039, 0.9074], ["O", 0.7801, 0.6322, 0.6834], ["O", 0.4291, 0.3983, 0.7216], ["O", 0.0722, 0.7763, 0.8722], ["O", 0.8538, 0.7003, 0.5279], ["O", 0.872, 0.8495, 0.4417], ["Si", 0.8704, 0.2115, 0.594], ["O", 0.381, 0.1833, 0.7781], ["Ga", 0.7068, 0.5061, 0.6534], ["O", 0.5029, 0.2522, 0.4444], ["Ga", 0.7474, 0.874, 0.7879], ["Ga", 0.3313, 0.8667, 0.691], ["O", 0.6869, 0.7579, 0.7511], ["O", 0.0827, 0.6469, 0.7792], ["O", 0.4815, 0.9099, 0.8775], ["Ga", 0.456, 0.2438, 0.7374], ["O", 0.9811, 0.2492, 0.6229], ["O", 0.3718, 0.9146, 0.9772], ["Si", 0.8132, 0.4501, 0.5725], ["Si", 0.1523, 0.55, 0.751], ["Ga", 0.808, 0.5844, 0.4955], ["O", 0.7778, 0.3191, 0.5903], ["O", 0.2939, 0.5419, 0.7622], ["O", 0.9218, 0.9288, 0.5258], ["Ga", 0.792, 0.6337, 0.7385], ["O", 0.3865, 0.9761, 0.652], ["O", 0.3258, 0.1298, 0.8566], ["O", 0.7762, 0.5394, 0.6073], ["O", 0.32, 0.5014, 0.6598], ["Si", 0.3602, 0.231, 0.823], ["Ga", 0.2253, 0.5542, 0.5841], ["O", 0.5458, 0.7624, 0.6585], ["O", 0.0442, 0.3057, 0.9615], ["Ga", 0.5484, 0.3792, 0.8724]]}, "structure_after_r2scan": {"lattice_angstrom": [[11.361, 0.0, 0.0], [0.0, 11.361, 0.0], [0.0, 0.0, 33.72]], "sites_fractional": [["Ge", 0.9675, 0.9655, 0.4417], ["Ge", 0.2635, 0.2609, 0.4189], ["Ge", 0.955, 0.4701, 0.4232], ["Ge", 0.2771, 0.7605, 0.4192], ["Ge", 0.475, 0.9741, 0.4236], ["Ge", 0.7741, 0.2403, 0.4103], ["Ge", 0.4969, 0.395, 0.4341], ["Ge", 0.7602, 0.7492, 0.4175], ["Ge", 0.1144, 0.371, 0.3827], ["Ge", 0.3738, 0.1188, 0.3797], ["Ge", 0.1156, 0.8805, 0.3826], ["Ge", 0.3846, 0.6128, 0.3798], ["Ge", 0.6248, 0.3684, 0.3759], ["Ge", 0.8992, 0.095, 0.3771], ["Ge", 0.6192, 0.8702, 0.3807], ["Ge", 0.8773, 0.6215, 0.3768], ["Ge", 0.9975, 0.2458, 0.3371], ["Ge", 0.2454, 0.996, 0.338], ["Ge", 0.0056, 0.7502, 0.3375], ["Ge", 0.2453, 0.4986, 0.3394], ["Ge", 0.4963, 0.2439, 0.3364], ["Ge", 0.7472, 0.9966, 0.3378], ["Ge", 0.4974, 0.7458, 0.3372], ["Ge", 0.7483, 0.5, 0.3363], ["Ge", 0.125, 0.125, 0.2948], ["Ge", 0.375, 0.375, 0.2948], ["Ge", 0.125, 0.625, 0.2948], ["Ge", 0.375, 0.875, 0.2948], ["Ge", 0.625, 0.125, 0.2948], ["Ge", 0.875, 0.375, 0.2948], ["Ge", 0.625, 0.625, 0.2948], ["Ge", 0.875, 0.875, 0.2948], ["Ge", 0.0, 0.0, 0.2527], ["Ge", 0.25, 0.25, 0.2527], ["Ge", 0.0, 0.5, 0.2527], ["Ge", 0.25, 0.75, 0.2527], ["Ge", 0.5, 0.0, 0.2527], ["Ge", 0.75, 0.25, 0.2527], ["Ge", 0.5, 0.5, 0.2527], ["Ge", 0.75, 0.75, 0.2527], ["Ge", 0.125, 0.375, 0.2106], ["Ge", 0.375, 0.125, 0.2106], ["Ge", 0.125, 0.875, 0.2106], ["Ge", 0.375, 0.625, 0.2106], ["Ge", 0.625, 0.375, 0.2106], ["Ge", 0.875, 0.125, 0.2106], ["Ge", 0.625, 0.875, 0.2106], ["Ge", 0.875, 0.625, 0.2106], ["Ge", 0.0, 0.25, 0.1685], ["Ge", 0.25, 0.0, 0.1685], ["Ge", 0.0, 0.75, 0.1685], ["Ge", 0.25, 0.5, 0.1685], ["Ge", 0.5, 0.25, 0.1685], ["Ge", 0.75, 0.0, 0.1685], ["Ge", 0.5, 0.75, 0.1685], ["Ge", 0.75, 0.5, 0.1685], ["Ge", 0.125, 0.125, 0.1263], ["Ge", 0.375, 0.375, 0.1263], ["Ge", 0.125, 0.625, 0.1263], ["Ge", 0.375, 0.875, 0.1263], ["Ge", 0.625, 0.125, 0.1263], ["Ge", 0.875, 0.375, 0.1263], ["Ge", 0.625, 0.625, 0.1263], ["Ge", 0.875, 0.875, 0.1263], ["Ge", 0.9963, 0.0011, 0.0838], ["Ge", 0.2545, 0.2507, 0.0861], ["Ge", 0.9985, 0.5019, 0.0834], ["Ge", 0.249, 0.7499, 0.0859], ["Ge", 0.5047, 0.9982, 0.0854], ["Ge", 0.7534, 0.252, 0.0839], ["Ge", 0.4955, 0.5062, 0.0837], ["Ge", 0.7521, 0.7483, 0.0803], ["Ge", 0.1294, 0.3728, 0.0452], ["Ge", 0.387, 0.1312, 0.0458], ["Ge", 0.1278, 0.8757, 0.0445], ["Ge", 0.3686, 0.6343, 0.0404], ["Ge", 0.6239, 0.3806, 0.0444], ["Ge", 0.8822, 0.1311, 0.0397], ["Ge", 0.6302, 0.8881, 0.0387], ["Ge", 0.889, 0.6321, 0.0355], ["Ge", 0.053, 0.2167, 0.0019], ["Ge", 0.2553, 0.0089, 0.0086], ["Ge", 0.041, 0.7503, 0.9932], ["Ge", 0.2212, 0.521, 0.0033], ["Ge", 0.5204, 0.2395, 0.0026], ["Ge", 0.7332, 0.0395, 0.9974], ["Ge", 0.4586, 0.8046, 0.0032], ["Ge", 0.7488, 0.4993, 0.0022], ["Si", 0.7021, 0.2629, 0.7085], ["O", 0.8718, 0.8075, 0.7986], ["O", 0.0411, 0.4432, 0.7473], ["O", 0.0621, 0.8818, 0.7616], ["Ga", 0.5753, 0.38, 0.5213], ["O", 0.5995, 0.2231, 0.5143], ["O", 0.8789, 0.1704, 0.5482], ["O", 0.0433, 0.7708, 0.495], ["Ga", 0.4206, 0.6383, 0.6462], ["O", 0.2561, 0.782, 0.5313], ["O", 0.622, 0.1397, 0.9813], ["O", 0.623, 0.3205, 0.9069], ["O", 0.3717, 0.8675, 0.4404], ["O", 0.423, 0.8724, 0.5794], ["O", 0.4857, 0.5201, 0.963], ["Si", 0.9362, 0.7958, 0.5271], ["Ga", 0.6369, 0.1587, 0.792], ["Ga", 0.9986, 0.2815, 0.909], ["Ga", 0.6387, 0.4414, 0.7939], ["Ga", 0.5232, 0.775, 0.7152], ["O", 0.1129, 0.6076, 0.7018], ["Si", 0.1901, 0.6101, 0.6623], ["Si", 0.4035, 0.5287, 0.7444], ["O", 0.1415, 0.585, 0.5291], ["O", 0.2658, 0.4485, 0.9603], ["O", 0.048, 0.8327, 0.9485], ["Ga", 0.0328, 0.4575, 0.5179], ["O", 0.534, 0.0672, 0.8176], ["Si", 0.5902, 0.1614, 0.4717], ["O", 0.1445, 0.0071, 0.8198], ["O", 0.7252, 0.1323, 0.6887], ["Ga", 0.0069, 0.1157, 0.6373], ["O", 0.7196, 0.1574, 0.4505], ["O", 0.4139, 0.8831, 0.7251], ["O", 0.9328, 0.4629, 0.5593], ["Si", 0.3056, 0.7965, 0.5761], ["Si", 0.1869, 0.2121, 0.5071], ["O", 0.3419, 0.3965, 0.4275], ["Si", 0.0794, 0.3161, 0.839], ["Si", 0.3962, 0.4195, 0.9447], ["O", 0.8948, 0.7427, 0.7269], ["O", 0.4534, 0.3075, 0.8297], ["O", 0.1527, 0.9204, 0.689], ["Ga", 0.8605, 0.0997, 0.7375], ["O", 0.8042, 0.6733, 0.86], ["Ga", 0.3877, 0.8531, 0.919], ["O", 0.9552, 0.0802, 0.7795], ["O", 0.2309, 0.4124, 0.5748], ["O", 0.2514, 0.7803, 0.912], ["O", 0.0742, 0.1827, 0.8659], ["O", 0.9869, 0.8061, 0.6462], ["O", 0.7709, 0.9144, 0.67], ["O", 0.2097, 0.32, 0.8196], ["O", 0.4104, 0.224, 0.6822], ["O", 0.7189, 0.4736, 0.5299], ["Ga", 0.4033, 0.3832, 0.6599], ["Si", 0.1678, 0.7073, 0.5032], ["Si", 0.5697, 0.9802, 0.8548], ["O", 0.1064, 0.3287, 0.5019], ["O", 0.944, 0.5228, 0.4753], ["O", 0.5015, 0.5091, 0.778], ["Si", 0.5706, 0.6258, 0.9497], ["O", 0.5338, 0.0291, 0.4688], ["Ga", 0.853, 0.7761, 0.6717], ["O", 0.0242, 0.9957, 0.5998], ["Ga", 0.904, 0.3851, 0.7676], ["O", 0.1242, 0.624, 0.982], ["O", 0.157, 0.9823, 0.8972], ["O", 0.7076, 0.6437, 0.4516], ["Si", 0.0791, 0.015, 0.7784], ["O", 0.6308, 0.5013, 0.8454], ["O", 0.0556, 0.3965, 0.8773], ["O", 0.688, 0.3757, 0.6817], ["O", 0.1133, 0.607, 0.6227], ["O", 0.6005, 0.0237, 0.6297], ["Ga", 0.8923, 0.8086, 0.8588], ["O", 0.5158, 0.502, 0.6441], ["O", 0.6427, 0.0594, 0.8857], ["Si", 0.9764, 0.7717, 0.7666], ["O", 0.0013, 0.7804, 0.5697], ["Ga", 0.4924, 0.9103, 0.6256], ["O", 0.8775, 0.9616, 0.871], ["O", 0.775, 0.5044, 0.765], ["O", 0.1202, 0.0977, 0.5238], ["O", 0.8401, 0.2321, 0.909], ["O", 0.7012, 0.2984, 0.8057], ["O", 0.6252, 0.6201, 0.9066], ["O", 0.3585, 0.2704, 0.6144], ["Si", 0.7241, 0.5701, 0.8757], ["O", 0.9738, 0.0744, 0.6929], ["O", 0.8525, 0.357, 0.4334], ["O", 0.3986, 0.4304, 0.8978], ["O", 0.814, 0.1029, 0.6204], ["O", 0.539, 0.4649, 0.4772], ["O", 0.8036, 0.9955, 0.9544], ["O", 0.4547, 0.6273, 0.7138], ["Si", 0.0525, 0.8514, 0.6068], ["Si", 0.7547, 0.3487, 0.919], ["Si", 0.7244, 0.0361, 0.651], ["O", 0.5921, 0.2375, 0.7398], ["Si", 0.1713, 0.0733, 0.8611], ["O", 0.1554, 0.1057, 0.9842], ["O", 0.9681, 0.3168, 0.8102], ["O", 0.6462, 0.8739, 0.8336], ["Ga", 0.325, 0.1397, 0.6461], ["O", 0.2356, 0.1813, 0.4627], ["O", 0.4948, 0.7524, 0.9517], ["Si", 0.1225, 0.84, 0.9062], ["O", 0.6725, 0.6289, 0.9829], ["O", 0.3019, 0.2311, 0.5362], ["Si", 0.3421, 0.3283, 0.5684], ["O", 0.8281, 0.2663, 0.7345], ["O", 0.464, 0.3939, 0.5595], ["O", 0.8026, 0.4647, 0.8951], ["O", 0.1959, 0.8446, 0.6034], ["O", 0.2836, 0.7223, 0.6666], ["Ga", 0.9819, 0.0519, 0.5427], ["O", 0.7715, 0.3874, 0.9656], ["O", 0.3397, 0.6604, 0.5916], ["O", 0.164, 0.1377, 0.6632], ["O", 0.2253, 0.6786, 0.4609], ["O", 0.4353, 0.293, 0.9631], ["O", 0.7292, 0.0338, 0.7649], ["Si", 0.1179, 0.051, 0.7], ["O", 0.1564, 0.0837, 0.7442], ["Ga", 0.7898, 0.0495, 0.9037], ["O", 0.7486, 0.6395, 0.681], ["O", 0.4028, 0.4066, 0.7184], ["O", 0.0462, 0.7819, 0.8713], ["O", 0.8323, 0.7027, 0.5248], ["O", 0.8591, 0.8521, 0.4392], ["Si", 0.8514, 0.2183, 0.5913], ["O", 0.3495, 0.192, 0.7756], ["Ga", 0.6796, 0.5111, 0.6512], ["O", 0.5041, 0.2392, 0.4428], ["Ga", 0.7192, 0.8813, 0.7869], ["Ga", 0.3028, 0.8745, 0.6873], ["O", 0.6582, 0.7676, 0.7486], ["O", 0.0556, 0.6568, 0.7755], ["O", 0.4587, 0.9215, 0.8787], ["Ga", 0.4263, 0.2524, 0.7353], ["O", 0.9702, 0.2541, 0.616], ["O", 0.3611, 0.9131, 0.9767], ["Si", 0.797, 0.4564, 0.5716], ["Si", 0.1222, 0.5586, 0.7471], ["Ga", 0.7885, 0.5845, 0.4928], ["O", 0.7587, 0.3256, 0.5891], ["O", 0.2645, 0.5501, 0.7575], ["O", 0.8998, 0.9315, 0.5224], ["Ga", 0.7612, 0.6423, 0.7361], ["O", 0.3629, 0.9855, 0.6495], ["O", 0.2976, 0.1382, 0.8541], ["O", 0.7561, 0.5449, 0.6062], ["O", 0.2932, 0.5082, 0.6567], ["Si", 0.3317, 0.2395, 0.8207], ["Ga", 0.2045, 0.5632, 0.5811], ["O", 0.5191, 0.7725, 0.656], ["O", 0.0328, 0.2986, 0.9594], ["Ga", 0.5248, 0.3818, 0.8703]]}, "definitions": "The barrier for holes is the channel's valence edge less the insulator's, and that for electrons is the insulator's conduction edge less the channel's. By our own rule, the glass's valence edge passes over one filled level for every 20 anions, which in oxides usually puts it 0.2 to 0.7 eV under the highest, and with nitrogen can put it further. Its conduction edge passes over up to as many empty levels that are spread over fewer than ten atoms.", "run_times": ["r²SCAN and HSE06 on the channel's crystal in our DFT code (8 atoms): 44 s on 16 vCPUs (Intel Xeon).", "melt, quench and vibrations of the glass with PET-MAD, 6 runs (121 atoms): 2,472 to 2,570 s each on 4 vCPUs (AMD EPYC).", "r²SCAN relaxation of the glass in our DFT code, 6 runs (121 atoms): 271 to 536 s each on 16 vCPUs (AMD EPYC, Intel Xeon).", "levels of the glass in our DFT code, once with HSE06 and twice with dielectric-dependent PBE0, 6 runs (121 atoms): 306 to 722 s each on 16 vCPUs (AMD EPYC).", "melt and quench of the insulator on the channel with PET-MAD, 10 runs (247 atoms): 637 to 1,507 s each on 16 vCPUs (AMD EPYC).", "r²SCAN relaxation of the stack in our DFT code, 10 runs (247 atoms): 247 to 859 s each on 16 vCPUs (AMD EPYC, Intel Xeon)."]}